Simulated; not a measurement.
{"step": "Al(CH3)2* + MoOCl3* → Al(CH3)2Cl* + MoOCl2*", "face": "Mo(110)", "about": "Part of a network of reactions for the thermal atomic layer deposition of Mo on itself. The slab was cut from the crystal at rev-vdW-DF2's lattice (a = 3.149 Å), and is 6.7 Å thick, with its lowest 50% of atoms held. In rev-vdW-DF2's tests of this slab with Cl, CO and an adatom, a finer k-mesh than the energies' moved an energy of adsorption by up to 0.03 eV (1.5%), a wider cell (where the site was the same) by 0.02 eV (0.8%), and more held layers by 0.02 eV (0.9%), where the percentages are of those energies' mean size. ", "method": "Plane-wave PAW DFT in our DFT code. rev-vdW-DF2 made the structures and vibrations, from starts that learned potentials proposed, and r²SCAN+rVV10, optB88-vdW and RPBE are single points on those structures. optB88-vdW is close kin to rev-vdW-DF2, so their agreement shows little, and RPBE has no dispersion, so it binds large fragments too weakly. A star marks what is adsorbed. Each fragment is alone in its cell on a clean face, where a film that grows is crowded and rough. Energies are electronic, with no zero-point energy unless they say so. The slab is Mo64, with its lowest 32 atoms held, in a cell of 1.12 nm² by 25 Å, with a dipole correction. Its k-mesh is 2×2 shifted for structures and 3×3 for energies, which are extrapolated from a Gaussian smearing of 0.2 eV. Each energy had a search for lower electronic states. rev-vdW-DF2's also tested for a magnet, and the other methods have spin only where it found one. Wavenumbers are with the slab held still, so by the reduced mass the stretch of a bond to one of its atoms is too low, by up to about half where that atom is much the lighter. Reactants and products are each at their lowest found, and apart, from runs that aren't among those timed here. For a metal complex that any cycle doses, a whole silane, H2, O2, O3 and N2O, that is only among the forms in which it lands from the gas. Atoms count as bonded within 1.22 times the sum of their covalent radii plus 0.1 Å, and hollows of different stacking aren't told apart.", "search": "The learned potential PET-MAD began 36 scans and 80 guesses with the bonds half made, and refined the lowest, which it also tried at 24 other places. Another learned potential climbed from 32 copies of the lowest tops. DFT tried 4 of the lowest paths, and a lower one may exist. Moves between sites and conformers are taken to be faster than the step. One calculator jumped between all these structures, which is the likely cause of any warning on its trajectory's energy.", "known_errors": ["Against 15 barriers of small molecules on Ru, Rh, Ir and NiAl, derived from measurements (three are those of functionals that match molecular beams, one of them RPBE), the mean absolute error was 0.41 eV (46% of the mean size) in rev-vdW-DF2, 0.50 (55%) in r²SCAN+rVV10, 0.35 (39%) in optB88-vdW and 0.16 (18%) in RPBE. On average rev-vdW-DF2 put the 7 from the gas 0.56 eV (77%) too low, the 5 splittings on the surface 0.29 eV (31%) too low and the 3 recombinations 0.28 eV (22%) too high. In rev-vdW-DF2, 29 differences between them of over 0.2 eV (0.87 on average) were 58% off, and 86% had the right sign. So rev-vdW-DF2 missed our pass mark (0.2 eV and 25%, with differences under 50% off and 85% right in sign). RPBE met it. Trends between faces are barely tested. No measured case had a halogen, a precursor or a large ligand, or was on Mo or a silicide.", "In all 26 whole reactions that were checked against tabulated enthalpies (of metal halides, carbonyls and RuO₄), all four methods put the way from the gaseous precursor to the film too far uphill, by a mean 1.6 to 1.9 eV a molecule (47% to 57% of the mean size). Their spread doesn't show this error, and how it's shared among the steps is unknown.", "A random 162 steps were searched again on PET-MAD alone, about three times as hard and from another seed. In rev-vdW-DF2 its top was over 0.1 eV lower (about 14% of a typical barrier) in 24, and that much higher in 11. Only 10 of the lower ones were converged saddles that lead to the products, and those were at most 0.5 eV lower.", "As a test of the program alone, VASP made r²SCAN+rVV10 single points on the same structures for 1099 steps of smaller fragments without spin. Its barriers differed from our DFT code's by a mean 0.004 eV (0.6% of their mean size), and by at most 0.03."], "outcome": "The top is a saddle that was converged on DFT's forces, with a negative curvature along its mode. DFT relaxations from its two sides gave the structures before and after it. Those could stop at 0.05 eV/Å, so either may be a shelf and no true minimum.", "top_above_the_reactants_eV": {"rev-vdW-DF2": 0.13, "r²SCAN+rVV10": 0.2, "optB88-vdW": 0.1, "RPBE": 0.18, "range": "0.10 eV, 66% of their mean size (0.10 eV without RPBE)"}, "reaction_energy_eV": {"rev-vdW-DF2": 0.07, "r²SCAN+rVV10": 0.12, "optB88-vdW": 0.01, "RPBE": -0.04, "range": "0.16 eV, of values near zero (0.11 eV without RPBE)", "signs": "differ, but only by RPBE's"}, "rates": {"about": "By transition-state theory, at kT/h over the highest in free energy of the top and the two sides, with no tunnelling, diffusion or count of equivalent paths. Where two fragments meet, a constant is per site, and is to be multiplied by both coverages. The adsorbate's atoms vibrate harmonically on a rigid slab, with imaginary modes and those under 50 cm⁻¹ raised to that, which understates the entropy of what is loosely bound.", "°C": [200, 300, 400], "forward": {"rev-vdW-DF2_zero_point_change_to_the_top_eV": 0.0, "rev-vdW-DF2_prefactor_over_the_top_at_300_°C_per_s": "1.8e+12", "log10_rate_constant_per_s": {"rev-vdW-DF2": [10.9, 11.1, 11.3], "r²SCAN+rVV10": [10.2, 10.6, 10.8], "optB88-vdW": [11.2, 11.4, 11.5], "RPBE": [10.4, 10.7, 10.9], "range": [1.0, 0.8, 0.7], "range_without_RPBE": [1.0, 0.8, 0.7]}}, "backward": {"rev-vdW-DF2_zero_point_change_to_the_top_eV": 0.0, "rev-vdW-DF2_prefactor_over_the_top_at_300_°C_per_s": "7.2e+12", "log10_rate_constant_per_s": {"rev-vdW-DF2": [12.2, 12.3, 12.4], "r²SCAN+rVV10": [12.1, 12.2, 12.3], "optB88-vdW": [11.9, 12.1, 12.2], "RPBE": [10.5, 11.0, 11.3], "range": [1.7, 1.3, 1.1], "range_without_RPBE": [0.3, 0.2, 0.2]}}}, "in_rev-vdW-DF2": {"apart": {"Al(CH3)2*": "Al to 4 Mo; C to 1 Mo", "MoOCl3*": "Mo to 4 Mo; Cl to 3 Mo; Cl to 2 Mo (×2); O to 3 Mo", "Al(CH3)2Cl*": "Al to 3 Mo; Cl to 1 Mo", "MoOCl2*": "Mo to 4 Mo; Cl to 1 Mo (×2); O to 3 Mo"}, "along_the_path": {"before": {"eV_against_the_top_on_the_structures_mesh": -0.1, "parting_Mo10–Cl13_Å": 2.55, "forming_Al1–Cl13_Å": 4.16, "bonded": "Al to 4 Mo; C to 1 Mo; H to 1 Mo; Mo to 4 Mo; Cl to 1 Mo; Cl to 2 Mo (×2); O to 3 Mo"}, "top": {"eV_against_the_top_on_the_structures_mesh": 0.0, "parting_Mo10–Cl13_Å": 2.85, "forming_Al1–Cl13_Å": 3.67, "bonded": "Al to 4 Mo; C to 1 Mo; H to 1 Mo; Mo to 4 Mo; Cl to 1 Mo; Cl to 2 Mo; Cl to 3 Mo; O to 3 Mo"}, "after": {"eV_against_the_top_on_the_structures_mesh": -0.47, "parting_Mo10–Cl13_Å": 3.59, "forming_Al1–Cl13_Å": 2.6, "bonded": "Al to 3 Mo; C to 1 Mo; Mo to 4 Mo; Cl to 1 Mo; Cl to 3 Mo; Cl to 2 Mo; O to 3 Mo"}}, "at_the_top": {"bonds_to_the_slab_Å": {"Al1–Mo(s)": [2.67, 2.78, 2.82, 3.21], "C6–Mo(s)": [2.39], "H9–Mo(s)": [2.17], "Mo10–Mo(s)": [2.46, 2.6, 2.81, 2.99], "Cl11–Mo(s)": [2.55], "Cl12–Mo(s)": [2.56, 2.73], "Cl13–Mo(s)": [2.53, 2.66, 2.94], "O14–Mo(s)": [2.07, 2.16, 2.2]}, "own_bonds_Å": {"Al1–C2": 1.97, "Al1–C6": 2.11, "Mo10–Cl11": 2.42, "Mo10–Cl12": 2.55, "Mo10–Cl13": 2.85, "Mo10–O14": 2.12}, "bader_charge_e": -1.86, "bader_charges_e": {"Al1": 1.6, "C2": -0.7, "C6": -0.71, "Mo10": 0.8, "Cl11": -0.59, "Cl12": -0.6, "Cl13": -0.59, "O14": -1.12}, "work_function_eV": {"clean": 4.84, "with_it": 4.47}, "d_band_centre_of_the_bonded_atoms_when_clean_eV": -0.21, "largest_move_of_a_slab_atom_Å": 0.22, "wavenumbers_cm-1": "84i 59 69 72 80 84 86 103 113 136 138 152 156 167 202 205 208 235 246 282 290 335 398 440 459 563 603 620 631 674 1158 1199 1283 1383 1390 1399 2631 2927 2937 3000 3003 3018", "structure_Å": "Al1 0.00 0.00 2.16; C2 0.75 -0.43 3.93; H3 1.69 -0.98 3.84; H4 0.04 -1.05 4.51; H5 0.94 0.49 4.50; C6 -1.83 0.95 2.61; H7 -1.39 1.71 3.29; H8 -2.33 0.17 3.20; H9 -2.67 1.51 2.10; Mo10 -3.49 -5.23 1.91; Cl11 -5.65 -4.46 2.67; Cl12 -3.94 -7.71 2.31; Cl13 -2.67 -2.51 2.11; O14 -1.44 -5.10 1.37; Mo(s) -0.83 -1.62 0.00; Mo(s) -1.71 1.02 0.22; Mo(s) 1.87 -1.56 0.06; Mo(s) 1.01 1.05 -0.08; Mo(s) -5.39 -4.14 0.15; Mo(s) -4.51 -6.71 0.02; Mo(s) -2.64 -4.03 -0.06; Mo(s) -1.64 -6.69 0.07; Mo(s) -3.50 -9.23 0.09; Mo(s) -3.64 -1.49 0.01; Mo(s) 0.11 -4.20 0.11"}}, "notes": ["Past the top further bonds part, to give Al(CH3)2Cl* + MoOCl* + Cl*, so the path doesn't end at the equation's products, and any backward rate follows only from detailed balance."], "run_times": ["a search for a fragment's poses with the learned potential PET-MAD (73 atoms): 312 s on 16 vCPUs (Intel Xeon).", "a search for a step's saddles with the learned potential PET-MAD (78 atoms): 2,621 s on 16 vCPUs (Intel Xeon).", "rev-vdW-DF2 search for a saddle and its ends in our DFT code, with the learned potential PET-MAD choosing the steps, 2 runs (78 atoms): 406 to 902 s each on 16 vCPUs (AMD EPYC).", "rev-vdW-DF2 relaxation of a slab in our DFT code (64 atoms): 29 s on 16 vCPUs (AMD EPYC).", "rev-vdW-DF2 single point on a slab in our DFT code, with a search for lower electronic states, 3 runs (64 to 78 atoms): 20 to 324 s each on 16 vCPUs (AMD EPYC).", "r²SCAN+rVV10 single point on a slab in our DFT code, with a search for lower electronic states, 2 runs (64 to 78 atoms): 166 to 174 s each on 16 vCPUs (AMD EPYC).", "optB88-vdW single point on a slab in our DFT code, with a search for lower electronic states, 2 runs (64 to 78 atoms): 41 to 159 s each on 16 vCPUs (AMD EPYC, Intel Xeon).", "RPBE single point on a slab in our DFT code, with a search for lower electronic states, 2 runs (64 to 78 atoms): 45 to 54 s each on 16 vCPUs (AMD EPYC).", "searches for saddles and their ends with a learned potential, and not DFT (78 atoms): 22 s on one shared H100.", "rev-vdW-DF2 force constants of an adsorbate by finite differences in our DFT code, 3 runs (78 atoms): 396 to 894 s each on 16 vCPUs (AMD EPYC, Intel Xeon)."]}